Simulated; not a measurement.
{"formula": "LiPt", "space_group": "P-6m2", "property": "relaxed structure and formation energy", "method": {"name": "r²SCAN", "program": "our DFT code", "known_error": "On alloys and other crystals with few anions or none in our tests, it missed measured formation enthalpies by 0.05 eV per atom and volumes by 1.5% on average. Its competing phases and elements may have used one too. Put on one zero, their energies agreed within 0.13 meV per atom in nine of ten, but about one magnetic run in fifty ended in another state."}, "notes": ["A learned potential took the relaxation's first steps, and DFT finished it. No distortion of lower symmetry was looked for, except any that an order of spins or orbitals brings, so the crystal may be unstable against one.", "The values with spin–orbit coupling rest on a further run, with no atom moved. All the others leave it out. In our tests on six compounds, our DFT code and VASP differed by 0.01 eV per atom on average in the coupling's effect on the formation energy.", "The hull is built from a list of measured and predicted phases of these elements, in the same method. Most of those were relaxed by a learned potential and then loosely by DFT, which in a few left the potential's cell as it was.", "In our tests the cohesive energies of 22 transition metals missed by 0.4 eV per atom on average, and a compound carries its elements' errors in proportion.", "The states at the Fermi level are averaged over about 0.1 eV.", "The formation energy is relative to bcc Li and fcc Pt."], "values": {"formation_energy_eV_per_atom": -0.641, "energy_above_hull_meV_per_atom": 0, "cohesive_energy_eV_per_atom": 4.27, "band_gap_eV": 0.0, "states_at_fermi_level_per_eV_per_atom": 0.28, "unenhanced_sommerfeld_coefficient_mJ_per_K2_per_mol_of_atoms": 0.67, "density_g_per_cm3": 12.34, "volume_Å3_per_atom": 13.6, "magnetic_order": "none", "formation_energy_with_spin_orbit_eV_per_atom": -0.617, "band_gap_with_spin_orbit_eV": 0.0, "states_at_fermi_level_with_spin_orbit_per_eV_per_atom": 0.28, "dimensions_of_bonding": 3, "is_polar": false, "nearest_neighbours_Å": {"Li–Pt": 2.62}, "neighbours": {"Li": "6 Pt at 2.62 Å and 6 Li at 2.74 Å [anticuboctahedron]", "Pt": "6 Li at 2.62 Å and 6 Pt at 2.74 Å [anticuboctahedron]"}, "lowest_mixture_of_other_formulas": [{"formula": "Li3Pt5", "space_group": "R-3m", "share_of_atoms": 0.571, "formation_energy_eV_per_atom": -0.578, "structure_is_from": "Alexandria"}, {"formula": "Li2Pt", "space_group": "P6/mmm", "share_of_atoms": 0.429, "formation_energy_eV_per_atom": -0.557, "structure_is_from": "the Materials Project"}], "energy_above_that_mixture_meV_per_atom": -72}, "measured": ["Measured at an unlisted temperature: a = 2.728 Å and c = 4.226 Å (Bronger et al., Journal of the Less-Common Metals 43, 143, 1975; COD 1523302). The relaxed volume is 0.2% smaller.", "Measured: volume 13.62 Å³/atom (diffraction)."], "structure": {"cell": {"a": 2.74, "c": 4.181}, "sites": [["Li", "1a", 0, 0, 0], ["Pt", "1d", "1/3", "2/3", 0.5]], "relaxed_in": "r²SCAN", "before_relaxation": {"source": "a measured one from the Crystallography Open Database", "space_group": "P-6m2", "cell": {"a": 2.728, "c": 4.226}, "sites": [["Li", "1a", 0, 0, 0], ["Pt", "1d", "1/3", "2/3", 0.5]]}}, "notes_on_the_results": {"notes": ["Learned potentials relaxed some other structures of this formula and put them higher, and DFT didn't calculate them. The nearest is in space group Pm-3m, and is estimated to lie about 115 meV per atom higher.", "The relaxed crystal is itself among the listed phases, one from the Materials Project, and the Materials Project or the COD lists a sample in its space group.", "No lower state came from starting with parallel spins."]}, "run_times": {"relaxation_and_ground_state": ["Our DFT code, r²SCAN single point, 4 runs (2 atoms): from 5 s (486 k-points, spin-polarised) to 7 s (2,250 k-points, spin-polarised, light settings) on 4 vCPUs (AMD EPYC), summing to 23 s.", "Our DFT code, r²SCAN relaxation, 2 runs (2 atoms): 12 s (3,888 k-points, 8 steps) and 16 s (9,216 k-points, 4 steps) on 4 vCPUs (AMD EPYC).", "Our DFT code, r²SCAN single point with band energies (2 atoms, 1,960 k-points, bands at 549 k-points): 8 s on 4 vCPUs (AMD EPYC).", "Our DFT code, r²SCAN single point with density of states (2 atoms, 6,174 k-points): 13 s on 4 vCPUs (AMD EPYC).", "Our DFT code, r²SCAN+SOC single point with density of states (2 atoms, 6,174 k-points): 9 s on 16 vCPUs (AMD EPYC).", "Together these used 7.2 vCPU-minutes."]}}